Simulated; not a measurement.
{"formula": "Ti4InC2Te", "space_group": "P-6m2", "property": "electric field gradients and quadrupole couplings", "method": {"name": "r²SCAN", "program": "dft", "known_error": "In our tests on 74 crystals, 83 quadrupole couplings of various elements lay typically 10% from the measured ones, and within 25% four times in five, though small ones can be far off."}, "notes": ["The gradients are for atoms at rest. Vzz is the tensor's principal value of largest size. A coupling is the size of eQVzz/h, for the isotope's tabulated quadrupole moment Q (Stone, IAEA, INDC(NDS)-0833, 2021). A site's number counts its element's sites in the structure's order.", "Spin–orbit coupling is left out, which can move the gradients at and beside In and Te. In our tests it moved some heavy elements' by next to nothing, and Bi's in Bi₂Se₃ by over half."], "caution": "Some of these results are doubtful; see the notes after them.", "structure": {"cell": {"a": 3.241, "c": 13.284}, "sites": [["Ti", "2g", 0, 0, 0.3428], ["Ti", "2h", "1/3", "2/3", 0.1803], ["In", "1a", 0, 0, 0], ["C", "2i", "2/3", "1/3", 0.2604], ["Te", "1d", "1/3", "2/3", 0.5]], "relaxed_in": "r²SCAN", "starting_structure": "a calculated one from the Open Quantum Materials Database"}, "values": {"sites": {"Ti1": {"Vzz_1e21_V_per_m2": 2.09, "asymmetry": 0.0, "isotope": "49Ti", "quadrupole_coupling_size_MHz": 12.5, "highest_NQR_line_MHz": 2.67}, "Ti2": {"Vzz_1e21_V_per_m2": 2.42, "asymmetry": 0.0, "isotope": "49Ti", "quadrupole_coupling_size_MHz": 14.5, "highest_NQR_line_MHz": 3.1}, "In": {"Vzz_1e21_V_per_m2": -25.3, "asymmetry": 0.0, "Vzz_axis": "along c", "isotope": "115In", "quadrupole_coupling_size_MHz": 473, "highest_NQR_line_MHz": 78.9}, "C": {"Vzz_1e21_V_per_m2": 0.2, "asymmetry": 0.0}, "Te": {"Vzz_1e21_V_per_m2": 1.9, "asymmetry": 0.0}}}, "ground_state": {"method": "r²SCAN", "program": "dft", "energy_above_hull_meV_per_atom": 89, "magnetic_order": "none"}, "notes_on_the_results": {"notes": ["By Löwdin's projections, In's p orbital along the axis of Vzz holds 1.08 electrons, and the two across it 0.65 each on average. These counts move charge from anions to cations, so they compare only between sites with like neighbours, and to about 0.03 electron. In our tests such counts followed large changes of a gradient, but not always those of about 10%.", "At Ti1, Ti2, C and Te, a coarser mesh of k-points may change the gradient by up to a quarter, or by 0.04 × 10²¹ V/m² where it is small."]}, "run_times": {"this_property": ["r²SCAN single point with electric field gradients (8 atoms, 4,375 k-points): 18 s on 16 vCPUs (AMD EPYC).", "r²SCAN single point with electric field gradients (8 atoms, 2,000 k-points): 28 s on 4 vCPUs (AMD EPYC).", "r²SCAN single point (8 atoms, 900 k-points): 21 s on 4 vCPUs (AMD EPYC).", "Together these used 8.1 vCPU-minutes."]}}